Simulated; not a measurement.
{"formula": "AgSCN", "space_group": "C2/c", "property": "Seebeck coefficient against doping and temperature", "of": {"carriers": "electrons"}, "method": {"name": "Boltzmann equation at a constant relaxation time, on r²SCAN's bands with spin–orbit coupling", "program": "The DFT code and BoltzTraP2 26.3.1", "known_error": "In our only tests with gaps over 1 eV in r²SCAN, on three oxides and TiCoSb, whose gaps reach 2.2 eV, it fell short of all 14 measured coefficients, typically by a third. Our checks add no k-points between the lines that a note describes, so a value can occasionally be off by several times what they show, above all where many bands cross near an edge, as in a supercell."}, "notes": ["Each mass is that of one parabolic band with as many electrons and the same conductivity or Seebeck coefficient.", "The values without an axis are for grains of all orientations side by side. In so low a symmetry the axes are the conductivity's principal ones, which are found anew at each doping and temperature.", "While one sign of carrier conducts, the coefficient depends on how the relaxation time changes with energy, and not on its length. The second set of values has scattering in proportion to the density of states, which in doped crystals missed measurements by more, nearly always falling short, and sometimes had the wrong sign.", "Doping only moves the Fermi level in the static crystal's bands, which is crude at 10²¹ per cm³. Phonon drag and polarons are left out, and whether the crystal can be so doped or so heated isn't calculated.", "The remaining notes are on the crystal's structure and ground state.", "r²SCAN puts Cu's and Ag's filled d levels too high, so such a compound's gap is typically 0.6 to 1.1 eV too narrow, and can close."], "caution": "Some of these results are doubtful; see the notes after them.", "values": {"net_doping_per_cm3": [1e+18, 1e+19, 1e+20, 1e+21], "seebeck_coefficient_microvolt_per_K": {"300 K": [-565, -368, -181, -67], "600 K": [-669, -472, -279, -125], "900 K": [-734, -536, -341, -165]}, "seebeck_coefficient_with_scattering_by_density_of_states_microvolt_per_K": {"300 K": [-512, -316, -131, -24], "600 K": [-604, -406, -213, -73], "900 K": [-668, -470, -275, -115]}, "seebeck_coefficient_by_axis_microvolt_per_K": {"best conducting": {"300 K": [-548, -351, -162, -39], "600 K": [-635, -437, -243, -162], "900 K": [-698, -500, -304, -195]}, "second": {"300 K": [-572, -375, -191, -99], "600 K": [-708, -511, -324, -90], "900 K": [-783, -585, -388, -138]}, "third": {"300 K": [-648, -450, -251, -63], "600 K": [-709, -510, -306, -114], "900 K": [-730, -532, -335, -149]}}, "conductivity_over_relaxation_time_1e18_per_ohm_m_s": {"300 K": [0.022, 0.22, 2.1, 15], "600 K": [0.018, 0.18, 1.7, 14], "900 K": [0.016, 0.16, 1.5, 14]}, "conductivity_over_relaxation_time_by_axis_1e18_per_ohm_m_s": {"best conducting": {"300 K": [0.044, 0.43, 3.9, 18], "600 K": [0.029, 0.28, 2.7, 18], "900 K": [0.021, 0.21, 2.0, 18]}, "second": {"300 K": [0.016, 0.16, 1.6, 17], "600 K": [0.015, 0.15, 1.5, 16], "900 K": [0.016, 0.16, 1.7, 15]}, "third": {"300 K": [0.0071, 0.072, 0.82, 9.3], "600 K": [0.01, 0.1, 1.0, 8.7], "900 K": [0.0093, 0.093, 0.92, 8.0]}}, "fermi_level_above_the_conduction_band_bottom_eV": {"300 K": [-0.11, -0.05, 0.02, 0.16], "600 K": [-0.28, -0.16, -0.03, 0.14], "900 K": [-0.47, -0.29, -0.11, 0.11]}, "conductivity_mass_in_electron_masses": {"300 K": [1.3, 1.3, 1.3, 1.9], "600 K": [1.6, 1.6, 1.6, 2.0], "900 K": [1.8, 1.8, 1.8, 2.0]}, "seebeck_mass_in_electron_masses": {"300 K": [1.7, 1.7, 1.7, 2.3], "600 K": [2.0, 2.0, 2.0, 2.4], "900 K": [2.2, 2.2, 2.2, 2.4]}, "highest_power_factor_over_relaxation_time_1e10_W_per_m_K2_s": {"300 K": 7.0, "600 K": 22, "900 K": 38}, "doping_at_that_power_factor_per_cm3": {"300 K": 2e+20, "600 K": 1e+21, "900 K": 1e+21}, "seebeck_coefficient_at_that_power_factor_microvolt_per_K": {"300 K": -148, "600 K": -125, "900 K": -165}, "gap_of_these_bands_eV": 2.68}, "structure": {"cell": {"a": 8.723, "b": 8.075, "c": 8.14, "beta": 94.03}, "sites": [["Ag", "8f", 0.0957, 0.1427, 0.0996], ["C", "8f", 0.1425, 0.3934, 0.6106], ["N", "8f", 0.0572, 0.2977, 0.548], ["S", "8f", 0.2392, 0.0311, 0.802]], "relaxed_in": "r²SCAN", "starting_structure": "a measured one from the Crystallography Open Database"}, "ground_state": {"method": "r²SCAN", "program": "dft", "energy_above_hull_meV_per_atom": 268, "magnetic_order": "none"}, "notes_on_the_results": {"notes": ["The bands have a gap of 2.68 eV, against a gap of 2.69 eV without spin–orbit coupling.", "Within 0.3 eV of their bottom, the conduction bands have minima at Γ (one valley).", "The sums count the calculated bands' states within 1.2 eV of the band edges, with BoltzTraP2's limit on the Fermi function's argument (fd._FD_XMAX) set to 60. For the second set, our script finds the mean squared velocity at each energy in bins of 0.005 meV, on up to eight randomly shifted k-meshes.", "BoltzTraP2 interpolated the bands from 723 k-points that symmetry leaves distinct, and misses further points near the edges by about 1 meV. The crystal's lattice planes lie up to 8.1 Å apart, so each k-point near a band edge was put on a line of 12 across the zone, at right angles to those planes. As a check, the sums were repeated with lines of half as many, and with a Fourier series that is smoother from one line to the next, each time with other random shifts. That changes the given tables of Seebeck coefficients and conductivities by 1% or less, with a coefficient's size taken as at least 86 μV/K and at most 500.", "The highest power factor is sought among the dopings of 10¹⁷ to 10²¹ per cm³ that give the coefficient the carriers' own sign, and leave the Fermi level within 0.5 eV of the gap. At 600 and 900 K it is still rising at one of those limits."]}, "run_times": {"this_property": ["r²SCAN+SOC single point with band energies, 3 runs (16 atoms, 32 k-points): from 13 s (bands at 21 k-points) to 60 s (bands at 206 k-points) on 16 vCPUs (AMD EPYC), summing to 91 s.", "r²SCAN+SOC single point with band energies, 2 runs (16 atoms, 32 k-points, bands at 249 k-points): 64 s to 2.3 min each on 16 vCPUs (Intel Xeon).", "BoltzTraP2, band interpolation and Boltzmann transport, 3 runs (16 atoms, 10 bands): from 16 s (411 irreducible k-points) to 20 s (723 irreducible k-points) on 4 vCPUs (AMD EPYC), summing to 54 s.", "BoltzTraP2, band interpolation and search for valleys (16 atoms, 10 bands, 231 irreducible k-points): 3 s on 4 vCPUs (Intel Xeon).", "Together these used 82 vCPU-minutes."]}}